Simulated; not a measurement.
{"formula": "Sr8As2P3", "space_group": "Cmmm", "property": "magnetic moments under pressure", "method": {"name": "r²SCAN+rVV10, from cells of slightly less and more volume with the shape and atoms relaxed, at 0 K", "program": "dft", "known_error": "In our tests of r²SCAN on three strongly magnetic metals, the net moment's fall with pressure was within 12% of the measured one in two of them, but three times too small in YFe₂, and in 29 crystals whose d ln m/d ln V was 1 or more, another meta-GGA found no magnetic order in half, and typically differed by a factor of two in the rest."}, "caution": "Some of these results are doubtful; see the notes after them.", "structure": {"cell": {"a": 10.567, "b": 14.907, "c": 5.207}, "sites": [["Sr", "4i", 0, 0.1255, 0], ["Sr", "4i", 0, 0.3875, 0], ["Sr", "8q", 0.2344, 0.3803, 0.5], ["As", "4j", 0, 0.237, 0.5], ["P", "2c", 0.5, 0, 0.5], ["P", "4g", 0.2256, 0, 0]], "relaxed_in": "r²SCAN+rVV10", "starting_structure": "a calculated one from the Alexandria database"}, "values": {"log_moment_slope_with_log_volume": 0.45, "hydrostatic_bulk_modulus_GPa": 38.7}, "ground_state": {"method": "r²SCAN+rVV10", "program": "dft", "energy_above_hull_meV_per_atom": 77, "magnetic_order": "ferromagnetic", "kind_of_order_is_decided_in_this_method": false}, "notes_on_the_results": {"notes": ["With 2% less and more volume (steps of 0.02 in ln V), and the shape and atoms relaxed, in the same magnetic order, the pressure changes by +0.81 and −0.74 GPa, which is a bulk modulus of 38.7 GPa. Each 1% of volume changes a by 0.36%, b by 0.35% and c by 0.29%.", "The integral of the spin density's size, which is 0.06 μB per atom, changes by −1.11% when squeezed and by +0.67% when stretched, so d ln m/d ln V is 0.45. The net moment changes by −0.011 and +0.007 μB per formula unit.", "Its elastic constants didn't settle whether the structure is mechanically stable, and these results are for it with its symmetry kept.", "The remaining notes are on the crystal's structure and ground state.", "The magnetic order is undecided, since no order with opposed spins was tried. DFT often gives a metal weak moments that the real one lacks, so this one's may not be real."]}, "run_times": {"this_property": ["r²SCAN+rVV10 relaxation in a fixed cell, 6 runs (13 atoms, 240 k-points, spin-polarised): from 20 s (3 steps) to 87 s (4 steps) on 16 vCPUs, summing to 5.2 min."]}}